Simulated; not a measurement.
{"formula": "LaRh2GaSi", "space_group": "P4/nmm", "property": "orbital make-up of the electronic states", "method": {"name": "r²SCAN, with Löwdin's projections of the states", "program": "our DFT code", "known_error": "In our tests on 61 crystals, our DFT code and VASP agreed within 0.05 eV on a centre and 1 point on a share nine times in ten, but another choice of orbitals often changes a share by 10 to 60% of itself, and typically moves a centre by 0.1 eV, or by 0.3 for an early metal's d and 0.7 for a metal's p."}, "notes": ["Our DFT code projects the states on free atoms' orbitals, made orthogonal by Löwdin's method, and our own script averages over energy, so counts and shares are approximate.", "A shell's centre is the mean energy of the middle 80% of its filled states, over all its element's atoms, and its marks are the means around their 10% and 90% points. Its count includes its share of the bonds, so a formally empty shell has one too.", "Energies are from the Fermi level, and states are counted down to −12 eV, or −17 for La 5d, Ga 4s, Ga 4p and Si 3p. A shell may have gaps between its marks, so its centre is a mean and needn't be a level. Weight in a distant band can pull a mark far out, and the centre too.", "Densities of states are of both spins, and are converged to about 5%, except beside narrow peaks and in dips. Those at the Fermi level are averaged over about 0.1 eV, so beside a steep edge they take in its tail.", "The rest of the states lies in shells that aren't named, such as most elements' outer s, or in no orbital, as between the atoms. Most metals' empty p shells aren't projected on, so their neighbours' counts and shares take in part of that weight.", "The d shell of La is wide enough to take in part of the neighbours' states, so its weight in the filled states and at the Fermi level can be too high.", "The f shell of La is empty in the free atom, so its count is mixed in from other states, and its weight in the filled states and at the Fermi level depends much on the projection."], "values": {"filled_shells": {"La 5d": {"electrons_per_atom": 2.1, "centre_eV": -2.9, "lower_mark_eV": -7.4, "upper_mark_eV": -0.3}, "La 4f": {"electrons_per_atom": 0.2, "centre_eV": -2.04, "lower_mark_eV": -4.8, "upper_mark_eV": -0.2}, "Rh 4d": {"electrons_per_atom": 8.4, "centre_eV": -2.96, "lower_mark_eV": -4.9, "upper_mark_eV": -1.5}, "Ga 4s": {"electrons_per_atom": 1.1, "centre_eV": -6.74, "lower_mark_eV": -8.8, "upper_mark_eV": -2.1}, "Ga 4p": {"electrons_per_atom": 2.0, "centre_eV": -3.34, "lower_mark_eV": -7.7, "upper_mark_eV": -0.4}, "Si 3p": {"electrons_per_atom": 2.7, "centre_eV": -3.72, "lower_mark_eV": -5.4, "upper_mark_eV": -0.9}}, "states_at_the_fermi_level_per_eV_per_atom": 0.68, "mean_states_per_eV_per_atom_in_ranges_from_the_fermi_level": {"−1.5 to 0 eV": 0.46, "−0.3 to 0 eV": 0.56, "0 to 0.3 eV": 0.75, "0 to 1.5 eV": 0.57}, "shares_at_the_fermi_level_percent": {"Rh 4d": 29, "La 5d": 26, "Ga 4p": 21, "Si 3p": 11, "La 4f": 3, "Ga 4s": 2, "the rest": 8}, "states_at_the_fermi_level_per_eV_per_atom_of_its_element": {"La 5d": 0.88, "La 4f": 0.11, "Rh 4d": 0.5, "Ga 4s": 0.075, "Ga 4p": 0.7, "Si 3p": 0.36}}, "structure": {"origin_choice": 2, "cell": {"a": 4.18, "c": 10.332}, "sites": [["La", "2c", 0.25, 0.25, 0.2505], ["Rh", "2a", 0.75, 0.25, 0], ["Rh", "2c", 0.25, 0.25, 0.6441], ["Ga", "2b", 0.75, 0.25, 0.5], ["Si", "2c", 0.25, 0.25, 0.8806]], "relaxed_in": "r²SCAN", "starting_structure": "a calculated one from the Open Quantum Materials Database"}, "ground_state": {"method": "r²SCAN", "program": "our DFT code", "energy_above_hull_meV_per_atom": 13, "magnetic_order": "none"}, "notes_on_the_results": {"notes": ["Within 1.5 eV of the Fermi level the density of states, per eV and atom and averaged over about 0.1 eV, is highest (0.76) at +0.15 eV. It stays above half of that from −0.47 to +1.33 eV. Within 1.5 eV of the Fermi level it is lowest (0.36) at +1.40 eV.", "The remaining notes are on the crystal's structure and ground state.", "The crystal lies 13 meV per atom above another structure of this formula, one from OQMD in space group I4mm."]}, "run_times": {"this_property": ["Our DFT code, r²SCAN single point with density of states (10 atoms, 324 k-points, 1,792-point k-mesh for the density of states): 23 s on 16 vCPUs (AMD EPYC)."]}}